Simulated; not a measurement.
{"formula": "Pb3HgI6Br2", "space_group": "C2/m", "property": "relaxed structure and formation energy", "method": {"name": "r²SCAN+rVV10", "program": "dft"}, "notes": ["A learned potential took the relaxation's first steps, and DFT finished it. No distortion of lower symmetry was looked for, except any that an order of spins or orbitals brings, so the crystal may be unstable against one.", "The values with spin–orbit coupling rest on a further run, with no atom moved. All the others leave it out. In our tests on four compounds of Pb, formation energies lay 0.12 eV per atom below measured enthalpies on average without the coupling, and 0.03 below with it.", "The hull is built from a list of measured and predicted phases of these elements, in the same method. Most of those were relaxed by a learned potential and then loosely by DFT, which in a few left the potential's cell as it was.", "Without spin–orbit coupling, which lowers free atoms of Tl, Pb, Bi and Po, the cohesive energy is too high.", "A label such as Pb1 counts that element's sites, in the structure's order.", "Our list of phases has no other structure of this formula, so none was compared.", "With spin–orbit coupling a gap in r²SCAN+rVV10 is usually too narrow, so it needn't be nearer the real one than the gap without."], "caution": "Some of these results are doubtful; see the notes after them.", "values": {"formation_energy_eV_per_atom": -0.655, "energy_above_hull_meV_per_atom": 59, "cohesive_energy_eV_per_atom": 2.47, "band_gap_eV": 1.55, "gap_is_direct": false, "least_direct_gap_eV": 1.86, "density_g_per_cm3": 6.03, "volume_Å3_per_atom": 40.03, "magnetic_order": "none", "formation_energy_with_spin_orbit_eV_per_atom": -0.587, "band_gap_with_spin_orbit_eV": 1.42, "least_direct_gap_with_spin_orbit_eV": 1.55, "dimensions_of_bonding": 3, "is_polar": false, "nearest_neighbours_Å": {"Hg–I": 2.98, "Pb–Br": 3.04}, "neighbours": {"Pb1": "2 Br at 3.04 Å and 4 I at 3.21 Å [PbBr₂I₄ octahedron, angles 86 to 94°]", "Pb2": "2 Br at 3.05 Å and 4 I (2 at 3.19 and 2 at 3.21 Å) [PbBr₂I₄ octahedron, angles 86 to 94°]", "Hg": "6 I (2 at 2.98 and 4 at 3.07 Å) [HgI₆ octahedron]", "I1": "1 Hg at 2.98 Å and 2 Pb at 3.21 Å", "I2": "1 Hg at 3.07 Å and 2 Pb at 3.19 and 3.21 Å", "Br": "3 Pb (1 at 3.04 and 2 at 3.05 Å)"}, "lowest_mixture_of_other_formulas": [{"formula": "PbIBr", "space_group": "Pnma", "share_of_atoms": 0.5, "formation_energy_eV_per_atom": -0.896, "structure_is_from": "the Materials Project"}, {"formula": "HgI2", "space_group": "Cmc2_1", "share_of_atoms": 0.25, "formation_energy_eV_per_atom": -0.332, "structure_is_from": "the Materials Project"}, {"formula": "PbI2", "space_group": "P6_3mc", "share_of_atoms": 0.25, "formation_energy_eV_per_atom": -0.732, "structure_is_from": "the Materials Project"}], "energy_above_that_mixture_meV_per_atom": 59}, "structure": {"cell": {"a": 15.297, "b": 8.952, "c": 7.035, "beta": 94.25}, "sites": [["Pb", "2a", 0, 0, 0], ["Pb", "4f", 0.25, 0.25, 0.5], ["Hg", "2d", 0, 0.5, 0.5], ["I", "4i", 0.3533, 0, 0.7561], ["I", "8j", 0.0867, 0.2567, 0.7572], ["Br", "4i", 0.1709, 0, 0.2487]], "relaxed_in": "r²SCAN+rVV10", "before_relaxation": {"source": "a calculated one from the Alexandria database", "space_group": "C2/m", "cell": {"a": 15.542, "b": 9.154, "c": 7.167, "beta": 93.98}, "sites": [["Pb", "2a", 0, 0, 0], ["Pb", "4f", 0.25, 0.25, 0.5], ["Hg", "2d", 0, 0.5, 0.5], ["I", "4i", 0.3551, 0, 0.7453], ["I", "8j", 0.0883, 0.2558, 0.76], ["Br", "4i", 0.168, 0, 0.2591]]}}, "notes_on_the_results": {"notes": ["Through its 4 I and 2 Br, Pb1 shares corners with 8 Pb (Pb–Br/I–Pb 128 to 131°) and 4 Hg. Through its 4 I and 2 Br, Pb2 shares edges with 2 Pb and 2 Hg, and corners with 4 Pb (Pb–Br/I–Pb 128 to 131°). Through its 6 I, Hg shares edges with 4 Pb, and corners with 4 Pb.", "The formation energy is relative to fcc Pb, solid Hg, solid I₂ and solid Br₂.", "No moments survive from a start with parallel spins.", "The band gap is indirect, from a point near k = (0.86, 0.34, 0.35) to the zone-boundary point k = (0, 0, 0.5). The least direct gap lies at the zone-boundary point k = (1, 0, −0.5). Here k is in the reciprocal axes of the conventional cell.", "Spin–orbit coupling narrows the gap in r²SCAN+rVV10 little, if at all. In our tests on such compounds of Pb, Bi or Po, that gap was typically 20 to 30% narrower than HSE06's, which may itself be too wide."], "on_the_method": {"known_error": "On compounds with a large volume per atom in our tests, it missed measured formation enthalpies by 0.06 eV per atom and volumes by 1.7% on average. Its competing phases and elements may have used any of our builds. Put on one zero, their energies agreed within 0.13 meV per atom in nine of ten, but about one magnetic run in fifty ended in another state."}}, "run_times": {"relaxation_and_ground_state": ["The learned potential PET-MAD, first guess at the structure, which DFT may not use (12 atoms): 13 s on 4 vCPUs (AMD EPYC).", "r²SCAN+rVV10 single point, 2 runs (12 atoms): 13 s (18 k-points) and 50 s (24 k-points, spin-polarised) on 4 vCPUs (Intel Xeon).", "r²SCAN+rVV10 relaxation, 2 runs (12 atoms): 14 s (24 k-points, 10 steps) and 15 s (90 k-points, 2 steps) on 16 vCPUs.", "r²SCAN+rVV10 single point with band energies, 3 runs (12 atoms, 24 k-points): from 9 s (bands at 30 k-points) to 45 s (bands at 66 k-points) on 16 vCPUs (Intel Xeon), summing to 71 s.", "r²SCAN+rVV10+SOC single point with band energies, 2 runs (12 atoms, 18 k-points): 14 s (bands at 11 k-points) and 20 s (with a search for the band edges over many further k-points) on 16 vCPUs.", "Together these used 41 vCPU-minutes."]}}